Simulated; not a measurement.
{"formula": "Mn3Ti3Te2O16", "space_group": "Cm", "property": "refractive index and optical absorption", "method": {"name": "r²SCAN+U by independent particles, moved to HSE06's gap, without excitons, local fields, phonons or spin–orbit coupling", "program": "dft", "known_error": "We have no test on magnets, and in our tests on 54 other crystals with direct gaps over 1.2 eV, it missed the refractive index measured below the gap by 3% on average."}, "notes": ["The onsets share the error of HSE06's gap. In our tests on 44 magnetic insulators of 3d metals, HSE06 missed the measured gap, mostly an edge of absorption, by 0.7 eV on average, and was usually too wide.", "Coordinates of k are in the reciprocal axes of the conventional cell.", "The remaining notes are on the crystal's structure and ground state.", "In our tests on oxides, the gap in r²SCAN with a U missed measured ones by 0.5 eV on average, and was about as often too wide as too narrow.", "r²SCAN+U can choose the wrong magnetic order, or give one to a crystal that really has none."], "caution": "Some of these results are doubtful; see the notes after them.", "values": {"refractive_index_at_long_wavelengths": 2.14, "electronic_permittivity": 4.56, "refractive_index_at_589_nm": 2.23, "refractive_index_at_589_nm_by_polarisation": {"at 20° from c": 2.12, "at 22° from a": 2.23, "at 5° from b": 2.34}, "birefringence_at_long_wavelengths": 0.203, "birefringence_at_589_nm": 0.22, "abbe_number": null, "onset_of_direct_absorption_at_1_per_μm_eV": 1.78, "onset_above_band_gap_eV": 0.07, "onset_of_direct_absorption_at_10_per_μm_eV": 3.99, "direct_absorption_at_589_nm_per_μm": 0.59, "efficiency_of_an_ideal_solar_cell_0.5_μm_thick_by_direct_absorption_percent": 19.4}, "structure": {"cell": {"a": 10.708, "b": 5.922, "c": 9.16, "beta": 92.87}, "sites": [["Mn", "2a", 0, 0, 0], ["Mn", "4b", 0.0776, 0.2544, 0.4951], ["Ti", "2a", 0.3291, 0, 0.5078], ["Ti", "4b", 0.2554, 0.2511, -0.0019], ["Te", "2a", 0.5016, 0, 0.7784], ["Te", "2a", 0.835, 0, 0.2799], ["O", "2a", -0.0052, 0, 0.3863], ["O", "2a", 0.1651, 0, 0.5818], ["O", "2a", 0.1813, 0, 0.0856], ["O", "2a", 0.3525, 0, 0.9006], ["O", "2a", 0.4906, 0, 0.4034], ["O", "2a", 0.6328, 0, 0.6325], ["O", "2a", 0.6935, 0, 0.1349], ["O", "2a", 0.8156, 0, 0.8937], ["O", "4b", 0.0848, 0.2693, 0.8887], ["O", "4b", 0.2649, 0.2675, 0.3955], ["O", "4b", 0.3941, 0.2787, 0.1442], ["O", "4b", 0.4166, 0.2104, 0.646]], "relaxed_in": "r²SCAN+U (U = 1.7 eV on Mn and 1.4 eV on Ti)", "starting_structure": "a calculated one from the Materials Project"}, "ground_state": {"method": "r²SCAN+U", "program": "dft", "energy_above_hull_meV_per_atom": 110, "magnetic_order": "ferrimagnetic", "kind_of_order_is_decided_in_this_method": false}, "notes_on_the_results": {"notes": ["Every transition is moved up by 1.12 eV, which makes the least direct gap 1.78 eV, as in HSE06. The band gap in HSE06 is 1.71 eV, and without phonons nothing is absorbed between the two.", "The transition across r²SCAN+U's least direct gap, at the zone-boundary point k = (0.5, 0.5, −0.5), is weak: its Kane energy 2|p|²/m is 0.01 eV, as a mean over polarisations. No transition at that point up to 3.0 eV higher has a mean Kane energy of 1 eV.", "The polarisations' onsets lie close together: their spread, from where one reaches 1 per μm to where all do, is 0.03 eV.", "Up to 9 eV, the mean ε₂, smoothed by 0.1 eV, has peaks of 0.41 at 2.4 eV, 0.99 at 3.1 eV, 5.0 at 6.3 eV and 4.5 at 8.3 eV.", "Light of 589 nm lies above the direct gap, so the index there is the real part of a complex one, which we haven't tested and which can change fast with the wavelength. The mean index rises by 0.0152 from 656 to 486 nm, for an Abbe number of 81.1, which doesn't count, since the crystal absorbs at or near those wavelengths.", "Sunlight (AM1.5G) offers 22.2 mA/cm² above the band gap of 1.71 eV, of which a film 500 nm thick on a mirror, with no reflection at its front, absorbs 15.1 by direct transitions. With only the radiative loss of a perfect absorber with that gap, a film's efficiency would be 19.4%. That is as uncertain as the absorption near the edge.", "The shift exceeds the gap that it corrects, so the strength of the absorption near the edge is uncertain. Where that absorption is strong, the index is uncertain too, even at long wavelengths. In a magnet one shift for all transitions is crude, and those within an ion's own shell, which colour many such crystals, are missing. If p, d or f levels of Te form a band edge, spin–orbit coupling mixes them, which can brighten a weak or forbidden transition, though not one that parity forbids.", "The remaining notes are on the crystal's structure and ground state.", "The magnetic order is undecided, since most of the net moment is that of Mn spins, alone or in chains or layers, on which the other spins' couplings largely cancel, and no order was obtained that differs only in that these alternate."]}, "run_times": {"this_property": ["HSE06 single point with band energies (24 atoms, 32 k-points, bands at 5 k-points, spin-polarised): 2.3 min on 16 vCPUs (AMD EPYC).", "r²SCAN+U single point with independent-particle optics (24 atoms, 128 k-points, 64-point k-mesh for the optics, 203 bands, k·p interpolation between the k-points, spin-polarised): 2.3 min on 16 vCPUs (AMD EPYC).", "r²SCAN+U single point with independent-particle optics (24 atoms, 128 k-points, 1 k-point for the optics, 61 empty bands, spin-polarised): 2.5 min on 16 vCPUs (AMD EPYC).", "Together these used 1.9 vCPU-hours."]}}